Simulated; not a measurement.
{"formula": "CaS3O10", "space_group": "P2_1/c", "property": "point defect", "of": {"defect": "interstitial H"}, "method": {"name": "r²SCAN supercell at one k-point, searched from several starting structures in PBEsol, corrected for its size, and set against HSE06's band edges", "program": "VASP 6.6.1, with our DFT code for the band edges and the permittivity, and pydefect 0.10.1 for the correction"}, "notes": ["Charges from +1 to −3 were calculated, in a supercell of 112 atoms whose images lie 12.4 Å apart. There, at one mean-value k-point, away from Γ, VASP relaxed 17 defect structures with PBEsol, and then, with r²SCAN, the best at each charge that the defect held. A relaxation stops, often at its first step in the second functional, once it is predicted to gain under 4 meV more in the first or 8 meV in the second, and that gain is counted. One that runs out of steps may have up to 50 meV left. The size correction (after Kumagai and Oba) uses a static permittivity of 5.3 to 6.1 by axis.", "Only its likeliest places were calculated, so a lower one may have been missed. Only the nearest neighbours are listed, so longer bonds may be left out.", "The remaining notes are on the crystal's structure and ground state.", "The gap in r²SCAN is typically 20 to 30% too narrow, by our tests."], "caution": "Some of these results are doubtful; see the notes after them.", "structure": {"cell": {"a": 8.425, "b": 9.075, "c": 12.935, "beta": 128.83}, "sites": [["Ca", "4e", 0.2259, 0.2253, 0.0228], ["S", "4e", 0.0556, 0.0763, 0.2128], ["S", "4e", 0.2961, 0.612, 0.1388], ["S", "4e", 0.3533, 0.6645, 0.502], ["O", "4e", 0.0078, 0.5759, 0.6728], ["O", "4e", 0.0918, 0.6552, 0.0795], ["O", "4e", 0.1182, 0.1609, 0.1497], ["O", "4e", 0.1646, 0.1045, 0.3511], ["O", "4e", 0.1784, 0.6497, 0.3488], ["O", "4e", 0.3196, 0.5644, 0.5716], ["O", "4e", 0.328, 0.0423, 0.6338], ["O", "4e", 0.3299, 0.6721, 0.0273], ["O", "4e", 0.4526, 0.6863, 0.26], ["O", "4e", 0.4608, 0.1578, 0.9793]], "relaxed_in": "r²SCAN", "starting_structure": "a calculated one from the Materials Project"}, "values": {"stable_charges": null, "transition_levels": null, "formation_energy_with_fermi_level_at_valence_band_top_eV": null, "formation_energy_with_fermi_level_in_mid_gap_eV": null}, "ground_state": {"method": "r²SCAN", "program": "our DFT code", "energy_above_hull_meV_per_atom": 0, "magnetic_order": "none"}, "notes_on_the_results": {"notes": ["The band edges are HSE06's, by our DFT code, 7.3 eV apart. Aligned by the mean electrostatic potential, HSE06's valence-band top lies 0.86 eV below r²SCAN's, and its conduction-band bottom 0.53 eV above r²SCAN's, whose gap is 5.89 eV with the supercell's settings. Unless it is said below, a deep level stays put while those edges move, so its depth changes by that edge's shift.", "The defect's levels aren't settled, since at a charge of −1 and −3 a run didn't finish or didn't settle.", "The study goes on without counting those runs of the defect, so none of the numbers below is settled. As the Fermi level rises through the gap, the defect's charge goes from +1 to −1, then −2, then −3. (+1/−1) lies 2.94 eV above the valence-band top and 4.34 eV below the conduction-band bottom. It takes more than one electron at once (negative U), and there the charge 0 lies 0.41 eV higher with its hole self-trapped (and its self-interaction taken out). (−1/−2) lies 4.90 eV above the valence-band top and 2.38 eV below the conduction-band bottom. (−2/−3) lies 5.86 eV above the valence-band top and 1.42 eV below the conduction-band bottom. A missing state could only deepen the donor level.", "At a charge of +1, it has 1 O at 1.01 Å. At a charge of −1, it has 1 S at 1.35 Å, and one S atom has moved 0.9 Å towards it. At a charge of −2, with one unpaired electron and 93% of the atoms' spin on one S and three O, it has 1 S at 1.34 Å, and one S atom has moved 0.9 Å towards it. At a charge of −3, it has 1 S at 1.36 Å, and one S atom has moved 1.0 Å towards it.", "Formation energy, not settled: 0.65 eV with the Fermi level in mid-gap (−1.58 eV at the valence-band top and −6.79 eV at the conduction-band bottom), under the conditions of growth that favour the defect most, with a chemical potential, counted from the element at 0 K, of −1.03 eV for H, in equilibrium with elemental S, solid CaS₂O₇ (structure by analogy) and solid Ca(H₂SO₄)₂(HSO₄)₂ from the Materials Project. Steam and other gaseous compounds are counted only as solids at 0 K, so in a crystal that hydrogen reduces easily the true energy is higher. Where the energy is below zero, the defect would form until it had moved the Fermi level. From H₂ gas at 1000 K and 1 bar, whatever else that would form, H⁺ costs −1.90 eV with the Fermi level at the valence-band top.", "At a charge of 0 the defect can capture an electron from the conduction-band bottom, which frees 4.75 eV. Its luminescence isn't settled, since its levels aren't, so these numbers are only for information. The atoms then move, by 3.2 amu^½ Å in mass-weighted distance, and give 1.57 eV to phonons, so the emission peaks at 3.18 eV. Of that relaxation, 0.45 eV is the correction for the cell's size, mostly for the ions' polarisation beyond it. The motion and its forces are only those within the cell. By the forces that set off that motion, the phonons' mean energy is 91 meV, and so the Huang–Rhys factor is 17. That makes the band 0.89 eV wide at half its height in the cold, and 0.91 eV at 300 K. The two states' parabolas cross 1.6 eV up, which is the classical barrier to capture without light. Any error in HSE06's gap passes into these energies. This capture is at the level (0/−1), 2.53 eV above the valence-band top and 4.75 eV below the conduction-band bottom. That isn't among the levels above, since the state at a charge of 0 misses being stable by 0.41 eV where it comes nearest. In that state the hole traps itself. 65% of its orbital is on one O, with 32% in all on two more O nearby. The first O's bond to S, of 1.42 Å, lengthens by 0.07 Å.", "At a charge of −1 and −3 at least one starting structure didn't settle, or rearranged the whole cell, and is left out."], "on_the_method": {"known_error": "This sort of defect wasn't checked systematically, but donors' levels deeper than 0.1 eV were 0.4 eV from measured ones on average, and anion vacancies' 0.6 eV; formation energies were 0.5 eV off for Schottky and Frenkel pairs, nearly all in halides, and a like calculation of neutral oxygen vacancies was 0.8 eV off."}}, "run_times": {"this_property": ["Our DFT code, r²SCAN single point (56 atoms, 12 k-points): 20 s on 4 vCPUs (Intel Xeon 6975P-C).", "Our DFT code, HSE06 single point with band energies (56 atoms, 8 k-points, bands at 1 k-point): 3.1 min on 32 vCPUs (AMD EPYC).", "Our DFT code, r²SCAN single point with band energies (56 atoms, 36 k-points, bands at 4 k-points): 16 s on 16 vCPUs (AMD EPYC).", "Our DFT code, r²SCAN DFPT Γ-point phonons, permittivity and Born charges with their ground state (56 atoms, 12 k-points, further k-points of its own for the field's response): 3.6 min on 16 vCPUs (AMD EPYC).", "pydefect, finite-size charge corrections, 22 runs: 2 to 3 s each on 4 vCPUs (AMD EPYC), summing to 57 s.", "Its runs, timed or not, include those on the perfect crystal, and any on an element, but not those behind its hull of competing phases."]}}